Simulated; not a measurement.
{"material": "amorphous P₀.₆Zr₀.₄O₂.₃ on 4H-SiC", "family": "amorphous insulators on GaN and silicon carbide", "design": {"channel": "4H-SiC", "host": "P", "guest": "Zr", "share": 0.4, "nitrogen": 0}, "what": "one periodic stack of amorphous P₀.₆Zr₀.₄O₂.₃ and 4H-SiC(0001), with two interfaces", "formula": "Zr12C120H24O81P18Si120", "method": "Quenched from the melt with the learned potential PET-MAD, and partly relaxed in r²SCAN with the channel's inner planes held. The barriers use this stack's line-up, HSE06 edges for the channel, and dielectric-dependent PBE0 edges for the vibrating glass. The channel is two mirrored halves, whose backs are capped with hydrogen and face each other across a gap.", "check_against_measurements": {"summary": "Barriers for holes were compared with 18 photoemission values from three groups, mostly of simple oxides on GaN. A change of insulator within one group's values was 0.63 eV off, against 1.03 eV for predicting no change, but among the metal oxides alone it was hardly better than predicting no change. Barriers for electrons failed the same check (1.6 eV off, no better than no change), and oxynitrides, the interface's own dipole and the other properties are unchecked.", "properties": {"barrier for holes": {"bar": "missed, with an error in a change of 0.63 eV, where 0.5 was allowed and predicting no change gives 1.03", "least_change_taken_as_resolved": "0.65 eV"}}, "failed": {"barrier for electrons": "an error in a change of 1.63 eV, against a bar of 0.50 and 1.60 for predicting no change"}}, "known_limit": "Against 12 measured cases on GaN and SiC, ten of this method's conduction edges were within about 0.8 eV, as often high as low. MgO's was about 3 eV too low, and that of an oxide of Al and Ti 1.5 eV too high. So a change in the barrier for electrons between insulators was no better than predicting none.", "caveats": ["By our own rule, a cell is partly crystallised if its cations' strongest Bragg peak is over half a perfect crystal's. Glassy ones have 0.15 to 0.4 of it, and some lie between.", "The hybrid's gaps of these glasses can miss those of real films by about 2 eV either way. Silica's is 9.9 eV against a measured 8.9 (Afanas'ev and Stesmans, 2000), and MgO's barriers on GaN are 2.3 eV for holes and 0.1 for electrons, against a measured 1.2 and 2.8 (Supardan and colleagues, 2019)."], "quench_ps": 13.8, "partly_crystallised": false, "strongest_bragg_peak_of_the_cations": 0.201, "barriers_ev": {"electrons": 3.074, "holes": 1.37}, "r2scan_gap_at_one_k_point_ev": 2.543, "largest_force_left_ev_angstrom": 0.135, "structure_from_learned_potential": {"lattice_angstrom": [[9.228, 5.328, 0.0], [-9.228, 5.328, 0.0], [0.0, 0.0, 45.77]], "sites_fractional": [["Si", 0.9967, 0.5012, 0.5986], ["Si", 0.1637, 0.8361, 0.5977], ["Si", 0.0018, 0.9989, 0.5978], ["Si", 0.166, 0.3328, 0.6019], ["Si", 0.3372, 0.668, 0.598], ["Si", 0.3376, 0.1674, 0.6008], ["Si", 0.5006, 0.5054, 0.5988], ["Si", 0.6632, 0.8322, 0.5975], ["Si", 0.4966, 0.999, 0.5977], ["Si", 0.6718, 0.3369, 0.5983], ["Si", 0.8364, 0.6746, 0.5961], ["Si", 0.8299, 0.1642, 0.5988], ["C", 0.1672, 0.6675, 0.5867], ["C", 0.3309, 0.0005, 0.5845], ["C", 0.169, 0.1687, 0.5867], ["C", 0.3308, 0.4979, 0.5853], ["C", 0.4997, 0.8342, 0.5837], ["C", 0.5031, 0.3373, 0.5867], ["C", 0.6665, 0.6681, 0.5841], ["C", 0.8331, 0.9994, 0.5857], ["C", 0.6665, 0.168, 0.5848], ["C", 0.8338, 0.504, 0.5844], ["C", 0.0014, 0.8362, 0.5823], ["C", 0.999, 0.3334, 0.5866], ["Si", 0.1669, 0.6668, 0.544], ["Si", 0.3324, 0.0002, 0.5437], ["Si", 0.1675, 0.1673, 0.5446], ["Si", 0.3324, 0.4989, 0.544], ["Si", 0.4998, 0.8333, 0.5431], ["Si", 0.5004, 0.334, 0.5443], ["Si", 0.6663, 0.6667, 0.5432], ["Si", 0.8331, 0.9998, 0.5438], ["Si", 0.6668, 0.167, 0.5436], ["Si", 0.8332, 0.5004, 0.5433], ["Si", 0.0006, 0.8343, 0.5424], ["Si", 0.0001, 0.3333, 0.5444], ["C", 0.1667, 0.5, 0.5301], ["C", 0.3333, 0.8333, 0.5301], ["C", 0.1667, 1.0, 0.5301], ["C", 0.3333, 0.3333, 0.5301], ["C", 0.5, 0.6667, 0.5301], ["C", 0.5, 0.1667, 0.5301], ["C", 0.6667, 0.5, 0.5301], ["C", 0.8333, 0.8333, 0.5301], ["C", 0.6667, 1.0, 0.5301], ["C", 0.8333, 0.3333, 0.5301], ["C", 0.0, 0.6667, 0.5301], ["C", 0.0, 0.1667, 0.5301], ["Si", 0.1667, 0.5, 0.4887], ["Si", 0.3333, 0.8333, 0.4887], ["Si", 0.1667, 1.0, 0.4887], ["Si", 0.3333, 0.3333, 0.4887], ["Si", 0.5, 0.6667, 0.4887], ["Si", 0.5, 0.1667, 0.4887], ["Si", 0.6667, 0.5, 0.4887], ["Si", 0.8333, 0.8333, 0.4887], ["Si", 0.6667, 1.0, 0.4887], ["Si", 0.8333, 0.3333, 0.4887], ["Si", 0.0, 0.6667, 0.4887], ["Si", 0.0, 0.1667, 0.4887], ["C", 0.1667, 0.6667, 0.4749], ["C", 0.3333, 0.0, 0.4749], ["C", 0.1667, 0.1667, 0.4749], ["C", 0.3333, 0.5, 0.4749], ["C", 0.5, 0.8333, 0.4749], ["C", 0.5, 0.3333, 0.4749], ["C", 0.6667, 0.6667, 0.4749], ["C", 0.8333, 0.0, 0.4749], ["C", 0.6667, 0.1667, 0.4749], ["C", 0.8333, 0.5, 0.4749], ["C", 0.0, 0.8333, 0.4749], ["C", 0.0, 0.3333, 0.4749], ["Si", 0.1667, 0.6667, 0.4337], ["Si", 0.3333, 0.0, 0.4337], ["Si", 0.1667, 0.1667, 0.4337], ["Si", 0.3333, 0.5, 0.4337], ["Si", 0.5, 0.8333, 0.4337], ["Si", 0.5, 0.3333, 0.4337], ["Si", 0.6667, 0.6667, 0.4337], ["Si", 0.8333, 0.0, 0.4337], ["Si", 0.6667, 0.1667, 0.4337], ["Si", 0.8333, 0.5, 0.4337], ["Si", 0.0, 0.8333, 0.4337], ["Si", 0.0, 0.3333, 0.4337], ["C", 1.0, 0.5, 0.4201], ["C", 0.1667, 0.8333, 0.4201], ["C", 0.0, 0.0, 0.4201], ["C", 0.1667, 0.3333, 0.4201], ["C", 0.3333, 0.6667, 0.4201], ["C", 0.3333, 0.1667, 0.4201], ["C", 0.5, 0.5, 0.4201], ["C", 0.6667, 0.8333, 0.4201], ["C", 0.5, 1.0, 0.4201], ["C", 0.6667, 0.3333, 0.4201], ["C", 0.8333, 0.6667, 0.4201], ["C", 0.8333, 0.1667, 0.4201], ["Si", 1.0, 0.5, 0.3787], ["Si", 0.1667, 0.8333, 0.3787], ["Si", 0.0, 0.0, 0.3787], ["Si", 0.1667, 0.3333, 0.3787], ["Si", 0.3333, 0.6667, 0.3787], ["Si", 0.3333, 0.1667, 0.3787], ["Si", 0.5, 0.5, 0.3787], ["Si", 0.6667, 0.8333, 0.3787], ["Si", 0.5, 1.0, 0.3787], ["Si", 0.6667, 0.3333, 0.3787], ["Si", 0.8333, 0.6667, 0.3787], ["Si", 0.8333, 0.1667, 0.3787], ["C", 0.1667, 0.6667, 0.3649], ["C", 0.3333, 0.0, 0.3649], ["C", 0.1667, 0.1667, 0.3649], ["C", 0.3333, 0.5, 0.3649], ["C", 0.5, 0.8333, 0.3649], ["C", 0.5, 0.3333, 0.3649], ["C", 0.6667, 0.6667, 0.3649], ["C", 0.8333, 0.0, 0.3649], ["C", 0.6667, 0.1667, 0.3649], ["C", 0.8333, 0.5, 0.3649], ["C", 0.0, 0.8333, 0.3649], ["C", 0.0, 0.3333, 0.3649], ["H", 0.1667, 0.6667, 0.3415], ["H", 0.3333, 0.0, 0.3415], ["H", 0.1667, 0.1667, 0.3415], ["H", 0.3333, 0.5, 0.3415], ["H", 0.5, 0.8333, 0.3415], ["H", 0.5, 0.3333, 0.3415], ["H", 0.6667, 0.6667, 0.3415], ["H", 0.8333, 0.0, 0.3415], ["H", 0.6667, 0.1667, 0.3415], ["H", 0.8333, 0.5, 0.3415], ["H", 0.0, 0.8333, 0.3415], ["H", 0.0, 0.3333, 0.3415], ["Si", 0.9976, 0.4985, 0.0025], ["Si", 0.1689, 0.8331, 0.9994], ["Si", 0.9937, 0.9996, 0.9987], ["Si", 0.1619, 0.3371, 0.9996], ["Si", 0.3296, 0.6702, 0.999], ["Si", 0.338, 0.1683, 0.0003], ["Si", 0.5011, 0.5026, 0.9983], ["Si", 0.6628, 0.8269, 0.9989], ["Si", 0.5035, 0.005, 0.0028], ["Si", 0.6653, 0.3351, 0.0024], ["Si", 0.8268, 0.6632, 0.9989], ["Si", 0.8353, 0.1726, 0.0024], ["C", 0.1642, 0.6669, 0.0142], ["C", 0.333, 0.0009, 0.0143], ["C", 0.1667, 0.1681, 0.0108], ["C", 0.3319, 0.5023, 0.0117], ["C", 0.4986, 0.8344, 0.013], ["C", 0.4985, 0.3354, 0.0142], ["C", 0.6646, 0.6651, 0.0146], ["C", 0.8296, 0.0001, 0.013], ["C", 0.6686, 0.1703, 0.0156], ["C", 0.832, 0.5004, 0.014], ["C", 0.9993, 0.834, 0.0114], ["C", 0.001, 0.3348, 0.0162], ["Si", 0.1665, 0.6669, 0.0553], ["Si", 0.3329, 0.0, 0.0554], ["Si", 0.1667, 0.167, 0.0543], ["Si", 0.3332, 0.5007, 0.0542], ["Si", 0.4998, 0.8329, 0.0548], ["Si", 0.4997, 0.3342, 0.0553], ["Si", 0.6662, 0.6662, 0.055], ["Si", 0.8325, 0.9993, 0.0548], ["Si", 0.6673, 0.1674, 0.0562], ["Si", 0.8328, 0.5003, 0.0554], ["Si", 0.9996, 0.8334, 0.0541], ["Si", 0.0006, 0.3337, 0.0563], ["C", 0.1667, 0.5, 0.0686], ["C", 0.3333, 0.8333, 0.0686], ["C", 0.1667, 1.0, 0.0686], ["C", 0.3333, 0.3333, 0.0686], ["C", 0.5, 0.6667, 0.0686], ["C", 0.5, 0.1667, 0.0686], ["C", 0.6667, 0.5, 0.0686], ["C", 0.8333, 0.8333, 0.0686], ["C", 0.6667, 1.0, 0.0686], ["C", 0.8333, 0.3333, 0.0686], ["C", 0.0, 0.6667, 0.0686], ["C", 0.0, 0.1667, 0.0686], ["Si", 0.1667, 0.5, 0.11], ["Si", 0.3333, 0.8333, 0.11], ["Si", 0.1667, 1.0, 0.11], ["Si", 0.3333, 0.3333, 0.11], ["Si", 0.5, 0.6667, 0.11], ["Si", 0.5, 0.1667, 0.11], ["Si", 0.6667, 0.5, 0.11], ["Si", 0.8333, 0.8333, 0.11], ["Si", 0.6667, 1.0, 0.11], ["Si", 0.8333, 0.3333, 0.11], ["Si", 0.0, 0.6667, 0.11], ["Si", 0.0, 0.1667, 0.11], ["C", 0.1667, 0.6667, 0.1238], ["C", 0.3333, 0.0, 0.1238], ["C", 0.1667, 0.1667, 0.1238], ["C", 0.3333, 0.5, 0.1238], ["C", 0.5, 0.8333, 0.1238], ["C", 0.5, 0.3333, 0.1238], ["C", 0.6667, 0.6667, 0.1238], ["C", 0.8333, 0.0, 0.1238], ["C", 0.6667, 0.1667, 0.1238], ["C", 0.8333, 0.5, 0.1238], ["C", 0.0, 0.8333, 0.1238], ["C", 0.0, 0.3333, 0.1238], ["Si", 0.1667, 0.6667, 0.165], ["Si", 0.3333, 0.0, 0.165], ["Si", 0.1667, 0.1667, 0.165], ["Si", 0.3333, 0.5, 0.165], ["Si", 0.5, 0.8333, 0.165], ["Si", 0.5, 0.3333, 0.165], ["Si", 0.6667, 0.6667, 0.165], ["Si", 0.8333, 0.0, 0.165], ["Si", 0.6667, 0.1667, 0.165], ["Si", 0.8333, 0.5, 0.165], ["Si", 0.0, 0.8333, 0.165], ["Si", 0.0, 0.3333, 0.165], ["C", 1.0, 0.5, 0.1787], ["C", 0.1667, 0.8333, 0.1787], ["C", 0.0, 0.0, 0.1787], ["C", 0.1667, 0.3333, 0.1787], ["C", 0.3333, 0.6667, 0.1787], ["C", 0.3333, 0.1667, 0.1787], ["C", 0.5, 0.5, 0.1787], ["C", 0.6667, 0.8333, 0.1787], ["C", 0.5, 1.0, 0.1787], ["C", 0.6667, 0.3333, 0.1787], ["C", 0.8333, 0.6667, 0.1787], ["C", 0.8333, 0.1667, 0.1787], ["Si", 1.0, 0.5, 0.22], ["Si", 0.1667, 0.8333, 0.22], ["Si", 0.0, 0.0, 0.22], ["Si", 0.1667, 0.3333, 0.22], ["Si", 0.3333, 0.6667, 0.22], ["Si", 0.3333, 0.1667, 0.22], ["Si", 0.5, 0.5, 0.22], ["Si", 0.6667, 0.8333, 0.22], ["Si", 0.5, 1.0, 0.22], ["Si", 0.6667, 0.3333, 0.22], ["Si", 0.8333, 0.6667, 0.22], ["Si", 0.8333, 0.1667, 0.22], ["C", 0.1667, 0.6667, 0.2338], ["C", 0.3333, 0.0, 0.2338], ["C", 0.1667, 0.1667, 0.2338], ["C", 0.3333, 0.5, 0.2338], ["C", 0.5, 0.8333, 0.2338], ["C", 0.5, 0.3333, 0.2338], ["C", 0.6667, 0.6667, 0.2338], ["C", 0.8333, 0.0, 0.2338], ["C", 0.6667, 0.1667, 0.2338], ["C", 0.8333, 0.5, 0.2338], ["C", 0.0, 0.8333, 0.2338], ["C", 0.0, 0.3333, 0.2338], ["H", 0.1667, 0.6667, 0.2572], ["H", 0.3333, 0.0, 0.2572], ["H", 0.1667, 0.1667, 0.2572], ["H", 0.3333, 0.5, 0.2572], ["H", 0.5, 0.8333, 0.2572], ["H", 0.5, 0.3333, 0.2572], ["H", 0.6667, 0.6667, 0.2572], ["H", 0.8333, 0.0, 0.2572], ["H", 0.6667, 0.1667, 0.2572], ["H", 0.8333, 0.5, 0.2572], ["H", 0.0, 0.8333, 0.2572], ["H", 0.0, 0.3333, 0.2572], ["O", 0.0713, 0.5201, 0.8661], ["O", 0.779, 0.4163, 0.8725], ["P", 0.2094, 0.6406, 0.8545], ["P", 0.1591, 0.5345, 0.7331], ["O", 0.8437, 0.8635, 0.8076], ["P", 0.0648, 0.1066, 0.8792], ["O", 0.1253, 0.3391, 0.9637], ["O", 0.1339, 0.651, 0.923], ["O", 0.6095, 0.1067, 0.7375], ["O", 0.331, 0.6267, 0.8729], ["O", 0.0647, 0.7555, 0.7721], ["Zr", 0.5021, 0.388, 0.7197], ["O", 0.1246, 0.6628, 0.7263], ["O", 0.9725, 0.5014, 0.6344], ["O", 0.5013, 0.6846, 0.6801], ["O", 0.8541, 0.2094, 0.9669], ["O", 0.8212, 0.1475, 0.6345], ["O", 0.3613, 0.1706, 0.6356], ["O", 0.5232, 0.0425, 0.9671], ["Zr", 0.0156, 0.9242, 0.7825], ["O", 0.1414, 0.9122, 0.7314], ["O", 0.8643, 0.8298, 0.9223], ["O", 0.0591, 0.2392, 0.8708], ["O", 0.9447, 0.9627, 0.8675], ["O", 0.7594, 0.0425, 0.7823], ["P", 0.9939, 0.8329, 0.6478], ["O", 0.2204, 0.1263, 0.7929], ["P", 0.2334, 0.052, 0.711], ["P", 0.766, 0.551, 0.8703], ["Zr", 0.9009, 0.3127, 0.8694], ["O", 0.866, 0.8243, 0.7483], ["O", 0.6772, 0.5552, 0.897], ["O", 0.8571, 0.705, 0.6315], ["P", 0.7033, 0.7193, 0.7451], ["O", 0.0502, 0.0966, 0.9149], ["O", 0.7918, 0.3126, 0.7683], ["O", 0.7267, 0.1445, 0.8852], ["Zr", 0.4798, 0.1236, 0.6649], ["Zr", 0.6638, 0.6944, 0.8148], ["O", 0.5193, 0.891, 0.8726], ["O", 0.2277, 0.7884, 0.8605], ["O", 0.9799, 0.0089, 0.9632], ["Zr", 0.0909, 0.8753, 0.8598], ["O", 0.5052, 0.5393, 0.6346], ["P", 0.8378, 0.4399, 0.6559], ["P", 0.5158, 0.174, 0.9525], ["O", 0.3278, 0.3791, 0.7668], ["O", 0.3822, 0.8733, 0.9256], ["P", 0.9877, 0.343, 0.9512], ["O", 0.086, 0.4621, 0.7626], ["P", 0.199, 0.2481, 0.782], ["O", 0.131, 0.8326, 0.6334], ["O", 0.1091, 0.4344, 0.7072], ["O", 0.6492, 0.0787, 0.6776], ["Zr", 0.6629, 0.6509, 0.9352], ["Zr", 0.1484, 0.288, 0.6815], ["P", 0.6266, 0.2165, 0.7622], ["O", 0.4895, 0.9978, 0.6322], ["Zr", 0.9144, 0.2435, 0.7875], ["O", 0.2289, 0.6178, 0.8222], ["P", 0.8038, 0.1578, 0.6685], ["O", 0.5474, 0.7355, 0.9079], ["O", 0.319, 0.608, 0.7417], ["O", 0.9166, 0.6877, 0.8713], ["O", 0.8853, 0.2738, 0.8275], ["O", 0.3084, 0.9982, 0.69], ["O", 0.3643, 0.6708, 0.6337], ["O", 0.654, 0.8029, 0.9644], ["O", 0.2031, 0.0986, 0.8739], ["O", 0.0004, 0.9737, 0.6337], ["O", 0.6268, 0.8092, 0.7422], ["P", 0.2523, 0.7553, 0.9412], ["O", 0.3735, 0.1665, 0.9638], ["O", 0.5537, 0.2997, 0.6886], ["O", 0.6452, 0.3136, 0.966], ["O", 0.1355, 0.0963, 0.6955], ["O", 0.6971, 0.5533, 0.8405], ["O", 0.1633, 0.3353, 0.8052], ["O", 0.0862, 0.8809, 0.8197], ["O", 0.1951, 0.8339, 0.964], ["O", 0.576, 0.7053, 0.8539], ["O", 0.7931, 0.0176, 0.9283], ["O", 0.9725, 0.3382, 0.9196], ["O", 0.9137, 0.1347, 0.6839], ["O", 0.4916, 0.7248, 0.7956], ["P", 0.5031, 0.6768, 0.6486], ["Zr", 0.2999, 0.5534, 0.7864], ["O", 0.6391, 0.8104, 0.6334], ["O", 0.0504, 0.1608, 0.7654], ["O", 0.8048, 0.6421, 0.9644], ["O", 0.3279, 0.8566, 0.7565], ["O", 0.5361, 0.1634, 0.9209], ["Zr", 0.5659, 0.9342, 0.7655], ["P", 0.4972, 0.7401, 0.8765], ["P", 0.1731, 0.7981, 0.7478], ["O", 0.5062, 0.5015, 0.9631], ["O", 0.8595, 0.3256, 0.6734], ["O", 0.6518, 0.6241, 0.7736], ["O", 0.6983, 0.3419, 0.6349], ["O", 0.3335, 0.168, 0.7315], ["P", 0.9122, 0.9816, 0.9316], ["O", 0.547, 0.1109, 0.7872], ["O", 0.9893, 0.8267, 0.6792], ["O", 0.1618, 0.3282, 0.6374], ["Zr", 0.6027, 0.998, 0.911], ["O", 0.9912, 0.4764, 0.9666], ["O", 0.8263, 0.5397, 0.6753], ["O", 0.3149, 0.6811, 0.9636], ["O", 0.3364, 0.3836, 0.6974], ["O", 0.5803, 0.3258, 0.7546], ["O", 0.6568, 0.6065, 0.7208]]}, "structure_after_r2scan": {"lattice_angstrom": [[9.228, 5.328, 0.0], [-9.228, 5.328, 0.0], [0.0, 0.0, 45.77]], "sites_fractional": [["Si", 0.9969, 0.4996, 0.5986], ["Si", 0.164, 0.8347, 0.5977], ["Si", 0.0019, 0.9976, 0.5979], ["Si", 0.1667, 0.3312, 0.6019], ["Si", 0.3374, 0.6667, 0.5981], ["Si", 0.338, 0.166, 0.6009], ["Si", 0.5008, 0.5039, 0.5987], ["Si", 0.6633, 0.8308, 0.5976], ["Si", 0.497, 0.997, 0.5976], ["Si", 0.672, 0.3351, 0.5984], ["Si", 0.8363, 0.6729, 0.5961], ["Si", 0.8309, 0.1632, 0.5987], ["C", 0.1674, 0.6662, 0.5867], ["C", 0.3314, 0.9993, 0.5846], ["C", 0.1691, 0.167, 0.5868], ["C", 0.3311, 0.4969, 0.5853], ["C", 0.4998, 0.8327, 0.5836], ["C", 0.5034, 0.3362, 0.5868], ["C", 0.6669, 0.6669, 0.5841], ["C", 0.8334, 0.9982, 0.5857], ["C", 0.667, 0.1666, 0.5848], ["C", 0.8339, 0.5026, 0.5845], ["C", 0.0014, 0.8349, 0.5824], ["C", 0.9996, 0.3325, 0.5866], ["Si", 0.1671, 0.6665, 0.5442], ["Si", 0.3323, 0.9999, 0.5438], ["Si", 0.1676, 0.1669, 0.5447], ["Si", 0.3324, 0.4987, 0.5441], ["Si", 0.4998, 0.8331, 0.5432], ["Si", 0.5005, 0.3339, 0.5445], ["Si", 0.6664, 0.6665, 0.5433], ["Si", 0.8331, 0.9994, 0.5439], ["Si", 0.6667, 0.1667, 0.5437], ["Si", 0.833, 0.5001, 0.5434], ["Si", 0.0006, 0.8342, 0.5426], ["Si", 0.0002, 0.3331, 0.5445], ["C", 0.1667, 0.5, 0.5301], ["C", 0.3333, 0.8333, 0.5301], ["C", 0.1667, 1.0, 0.5301], ["C", 0.3333, 0.3333, 0.5301], ["C", 0.5, 0.6667, 0.5301], ["C", 0.5, 0.1667, 0.5301], ["C", 0.6667, 0.5, 0.5301], ["C", 0.8333, 0.8333, 0.5301], ["C", 0.6667, 1.0, 0.5301], ["C", 0.8333, 0.3333, 0.5301], ["C", 0.0, 0.6667, 0.5301], ["C", 0.0, 0.1667, 0.5301], ["Si", 0.1667, 0.5, 0.4887], ["Si", 0.3333, 0.8333, 0.4887], ["Si", 0.1667, 1.0, 0.4887], ["Si", 0.3333, 0.3333, 0.4887], ["Si", 0.5, 0.6667, 0.4887], ["Si", 0.5, 0.1667, 0.4887], ["Si", 0.6667, 0.5, 0.4887], ["Si", 0.8333, 0.8333, 0.4887], ["Si", 0.6667, 1.0, 0.4887], ["Si", 0.8333, 0.3333, 0.4887], ["Si", 0.0, 0.6667, 0.4887], ["Si", 0.0, 0.1667, 0.4887], ["C", 0.1667, 0.6667, 0.4749], ["C", 0.3333, 0.0, 0.4749], ["C", 0.1667, 0.1667, 0.4749], ["C", 0.3333, 0.5, 0.4749], ["C", 0.5, 0.8333, 0.4749], ["C", 0.5, 0.3333, 0.4749], ["C", 0.6667, 0.6667, 0.4749], ["C", 0.8333, 0.0, 0.4749], ["C", 0.6667, 0.1667, 0.4749], ["C", 0.8333, 0.5, 0.4749], ["C", 0.0, 0.8333, 0.4749], ["C", 0.0, 0.3333, 0.4749], ["Si", 0.1667, 0.6667, 0.4337], ["Si", 0.3333, 0.0, 0.4337], ["Si", 0.1667, 0.1667, 0.4337], ["Si", 0.3333, 0.5, 0.4337], ["Si", 0.5, 0.8333, 0.4337], ["Si", 0.5, 0.3333, 0.4337], ["Si", 0.6667, 0.6667, 0.4337], ["Si", 0.8333, 0.0, 0.4337], ["Si", 0.6667, 0.1667, 0.4337], ["Si", 0.8333, 0.5, 0.4337], ["Si", 0.0, 0.8333, 0.4337], ["Si", 0.0, 0.3333, 0.4337], ["C", 1.0, 0.5, 0.4201], ["C", 0.1667, 0.8333, 0.4201], ["C", 0.0, 0.0, 0.4201], ["C", 0.1667, 0.3333, 0.4201], ["C", 0.3333, 0.6667, 0.4201], ["C", 0.3333, 0.1667, 0.4201], ["C", 0.5, 0.5, 0.4201], ["C", 0.6667, 0.8333, 0.4201], ["C", 0.5, 1.0, 0.4201], ["C", 0.6667, 0.3333, 0.4201], ["C", 0.8333, 0.6667, 0.4201], ["C", 0.8333, 0.1667, 0.4201], ["Si", 1.0, 0.5, 0.3787], ["Si", 0.1667, 0.8333, 0.3787], ["Si", 0.0, 0.0, 0.3787], ["Si", 0.1667, 0.3333, 0.3787], ["Si", 0.3333, 0.6667, 0.3787], ["Si", 0.3333, 0.1667, 0.3787], ["Si", 0.5, 0.5, 0.3787], ["Si", 0.6667, 0.8333, 0.3787], ["Si", 0.5, 1.0, 0.3787], ["Si", 0.6667, 0.3333, 0.3787], ["Si", 0.8333, 0.6667, 0.3787], ["Si", 0.8333, 0.1667, 0.3787], ["C", 0.1667, 0.6667, 0.3649], ["C", 0.3333, 0.0, 0.3649], ["C", 0.1667, 0.1667, 0.3649], ["C", 0.3333, 0.5, 0.3649], ["C", 0.5, 0.8333, 0.3649], ["C", 0.5, 0.3333, 0.3649], ["C", 0.6667, 0.6667, 0.3649], ["C", 0.8333, 0.0, 0.3649], ["C", 0.6667, 0.1667, 0.3649], ["C", 0.8333, 0.5, 0.3649], ["C", 0.0, 0.8333, 0.3649], ["C", 0.0, 0.3333, 0.3649], ["H", 0.1667, 0.6667, 0.3415], ["H", 0.3333, 0.0, 0.3415], ["H", 0.1667, 0.1667, 0.3415], ["H", 0.3333, 0.5, 0.3415], ["H", 0.5, 0.8333, 0.3415], ["H", 0.5, 0.3333, 0.3415], ["H", 0.6667, 0.6667, 0.3415], ["H", 0.8333, 0.0, 0.3415], ["H", 0.6667, 0.1667, 0.3415], ["H", 0.8333, 0.5, 0.3415], ["H", 0.0, 0.8333, 0.3415], ["H", 0.0, 0.3333, 0.3415], ["Si", 0.9976, 0.4974, 0.0023], ["Si", 0.169, 0.8321, 0.9994], ["Si", 0.994, 0.9985, 0.9988], ["Si", 0.1621, 0.3355, 0.9996], ["Si", 0.3293, 0.6686, 0.9989], ["Si", 0.3379, 0.167, 0.0001], ["Si", 0.501, 0.5014, 0.9983], ["Si", 0.6631, 0.8263, 0.9987], ["Si", 0.5033, 0.0034, 0.0028], ["Si", 0.6652, 0.3337, 0.0021], ["Si", 0.8276, 0.6624, 0.999], ["Si", 0.8349, 0.1709, 0.0024], ["C", 0.164, 0.6657, 0.0141], ["C", 0.3329, 0.9997, 0.0142], ["C", 0.1669, 0.167, 0.0108], ["C", 0.3319, 0.5012, 0.0117], ["C", 0.4986, 0.8331, 0.0129], ["C", 0.4986, 0.3343, 0.0141], ["C", 0.665, 0.6646, 0.0145], ["C", 0.83, 0.9992, 0.0131], ["C", 0.6686, 0.1691, 0.0155], ["C", 0.8322, 0.4991, 0.014], ["C", 0.9998, 0.8334, 0.0115], ["C", 0.0008, 0.3337, 0.0161], ["Si", 0.1663, 0.6665, 0.0551], ["Si", 0.3328, 0.9998, 0.0552], ["Si", 0.167, 0.1668, 0.0541], ["Si", 0.3332, 0.5005, 0.0541], ["Si", 0.4998, 0.8328, 0.0546], ["Si", 0.4997, 0.334, 0.0551], ["Si", 0.6662, 0.6661, 0.0548], ["Si", 0.8323, 0.9991, 0.0546], ["Si", 0.6674, 0.1672, 0.056], ["Si", 0.8327, 0.4999, 0.0552], ["Si", 0.9997, 0.8332, 0.054], ["Si", 0.0005, 0.3335, 0.0561], ["C", 0.1667, 0.5, 0.0686], ["C", 0.3333, 0.8333, 0.0686], ["C", 0.1667, 1.0, 0.0686], ["C", 0.3333, 0.3333, 0.0686], ["C", 0.5, 0.6667, 0.0686], ["C", 0.5, 0.1667, 0.0686], ["C", 0.6667, 0.5, 0.0686], ["C", 0.8333, 0.8333, 0.0686], ["C", 0.6667, 1.0, 0.0686], ["C", 0.8333, 0.3333, 0.0686], ["C", 0.0, 0.6667, 0.0686], ["C", 0.0, 0.1667, 0.0686], ["Si", 0.1667, 0.5, 0.11], ["Si", 0.3333, 0.8333, 0.11], ["Si", 0.1667, 1.0, 0.11], ["Si", 0.3333, 0.3333, 0.11], ["Si", 0.5, 0.6667, 0.11], ["Si", 0.5, 0.1667, 0.11], ["Si", 0.6667, 0.5, 0.11], ["Si", 0.8333, 0.8333, 0.11], ["Si", 0.6667, 1.0, 0.11], ["Si", 0.8333, 0.3333, 0.11], ["Si", 0.0, 0.6667, 0.11], ["Si", 0.0, 0.1667, 0.11], ["C", 0.1667, 0.6667, 0.1238], ["C", 0.3333, 0.0, 0.1238], ["C", 0.1667, 0.1667, 0.1238], ["C", 0.3333, 0.5, 0.1238], ["C", 0.5, 0.8333, 0.1238], ["C", 0.5, 0.3333, 0.1238], ["C", 0.6667, 0.6667, 0.1238], ["C", 0.8333, 0.0, 0.1238], ["C", 0.6667, 0.1667, 0.1238], ["C", 0.8333, 0.5, 0.1238], ["C", 0.0, 0.8333, 0.1238], ["C", 0.0, 0.3333, 0.1238], ["Si", 0.1667, 0.6667, 0.165], ["Si", 0.3333, 0.0, 0.165], ["Si", 0.1667, 0.1667, 0.165], ["Si", 0.3333, 0.5, 0.165], ["Si", 0.5, 0.8333, 0.165], ["Si", 0.5, 0.3333, 0.165], ["Si", 0.6667, 0.6667, 0.165], ["Si", 0.8333, 0.0, 0.165], ["Si", 0.6667, 0.1667, 0.165], ["Si", 0.8333, 0.5, 0.165], ["Si", 0.0, 0.8333, 0.165], ["Si", 0.0, 0.3333, 0.165], ["C", 1.0, 0.5, 0.1787], ["C", 0.1667, 0.8333, 0.1787], ["C", 0.0, 0.0, 0.1787], ["C", 0.1667, 0.3333, 0.1787], ["C", 0.3333, 0.6667, 0.1787], ["C", 0.3333, 0.1667, 0.1787], ["C", 0.5, 0.5, 0.1787], ["C", 0.6667, 0.8333, 0.1787], ["C", 0.5, 1.0, 0.1787], ["C", 0.6667, 0.3333, 0.1787], ["C", 0.8333, 0.6667, 0.1787], ["C", 0.8333, 0.1667, 0.1787], ["Si", 1.0, 0.5, 0.22], ["Si", 0.1667, 0.8333, 0.22], ["Si", 0.0, 0.0, 0.22], ["Si", 0.1667, 0.3333, 0.22], ["Si", 0.3333, 0.6667, 0.22], ["Si", 0.3333, 0.1667, 0.22], ["Si", 0.5, 0.5, 0.22], ["Si", 0.6667, 0.8333, 0.22], ["Si", 0.5, 1.0, 0.22], ["Si", 0.6667, 0.3333, 0.22], ["Si", 0.8333, 0.6667, 0.22], ["Si", 0.8333, 0.1667, 0.22], ["C", 0.1667, 0.6667, 0.2338], ["C", 0.3333, 0.0, 0.2338], ["C", 0.1667, 0.1667, 0.2338], ["C", 0.3333, 0.5, 0.2338], ["C", 0.5, 0.8333, 0.2338], ["C", 0.5, 0.3333, 0.2338], ["C", 0.6667, 0.6667, 0.2338], ["C", 0.8333, 0.0, 0.2338], ["C", 0.6667, 0.1667, 0.2338], ["C", 0.8333, 0.5, 0.2338], ["C", 0.0, 0.8333, 0.2338], ["C", 0.0, 0.3333, 0.2338], ["H", 0.1667, 0.6667, 0.2572], ["H", 0.3333, 0.0, 0.2572], ["H", 0.1667, 0.1667, 0.2572], ["H", 0.3333, 0.5, 0.2572], ["H", 0.5, 0.8333, 0.2572], ["H", 0.5, 0.3333, 0.2572], ["H", 0.6667, 0.6667, 0.2572], ["H", 0.8333, 0.0, 0.2572], ["H", 0.6667, 0.1667, 0.2572], ["H", 0.8333, 0.5, 0.2572], ["H", 0.0, 0.8333, 0.2572], ["H", 0.0, 0.3333, 0.2572], ["O", 0.0721, 0.5155, 0.8656], ["O", 0.7842, 0.4132, 0.8733], ["P", 0.213, 0.633, 0.8543], ["P", 0.1627, 0.5211, 0.7342], ["O", 0.8489, 0.8592, 0.8076], ["P", 0.0697, 0.102, 0.8792], ["O", 0.1254, 0.3365, 0.9637], ["O", 0.1328, 0.651, 0.9226], ["O", 0.6157, 0.0934, 0.738], ["O", 0.3312, 0.6199, 0.8742], ["O", 0.0746, 0.7484, 0.7728], ["Zr", 0.5043, 0.3751, 0.7208], ["O", 0.1269, 0.6479, 0.7272], ["O", 0.9728, 0.4993, 0.6345], ["O", 0.502, 0.679, 0.6801], ["O", 0.8536, 0.2064, 0.9666], ["O", 0.8249, 0.147, 0.6343], ["O", 0.3622, 0.168, 0.6358], ["O", 0.5227, 0.04, 0.9669], ["Zr", 0.0212, 0.9135, 0.7832], ["O", 0.1448, 0.8976, 0.7307], ["O", 0.8667, 0.8258, 0.9224], ["O", 0.0643, 0.2354, 0.8716], ["O", 0.9494, 0.959, 0.8674], ["O", 0.7642, 0.0315, 0.7834], ["P", 0.9941, 0.8302, 0.6478], ["O", 0.2301, 0.1141, 0.7932], ["P", 0.2351, 0.0397, 0.7108], ["P", 0.7739, 0.5493, 0.8715], ["Zr", 0.9043, 0.3077, 0.8703], ["O", 0.8705, 0.8092, 0.749], ["O", 0.6816, 0.5514, 0.8978], ["O", 0.8573, 0.7029, 0.6315], ["P", 0.7073, 0.7076, 0.7462], ["O", 0.0553, 0.0899, 0.915], ["O", 0.7988, 0.2994, 0.7688], ["O", 0.7255, 0.1412, 0.8857], ["Zr", 0.4816, 0.1182, 0.6646], ["Zr", 0.6709, 0.69, 0.8156], ["O", 0.5234, 0.8845, 0.8725], ["O", 0.235, 0.783, 0.8593], ["O", 0.9807, 0.0062, 0.9632], ["Zr", 0.0987, 0.8703, 0.8607], ["O", 0.5052, 0.5366, 0.6345], ["P", 0.8389, 0.4363, 0.6561], ["P", 0.5149, 0.1708, 0.9523], ["O", 0.3325, 0.3646, 0.7664], ["O", 0.3828, 0.8693, 0.9256], ["P", 0.988, 0.3401, 0.9514], ["O", 0.0916, 0.4496, 0.7638], ["P", 0.2065, 0.2347, 0.7827], ["O", 0.1312, 0.8305, 0.6333], ["O", 0.1126, 0.4202, 0.7084], ["O", 0.6535, 0.0757, 0.6771], ["Zr", 0.6651, 0.6474, 0.9355], ["Zr", 0.1543, 0.2789, 0.6814], ["P", 0.6331, 0.203, 0.7626], ["O", 0.49, 0.9924, 0.6321], ["Zr", 0.9194, 0.2309, 0.7886], ["O", 0.2362, 0.606, 0.8225], ["P", 0.8084, 0.1557, 0.6683], ["O", 0.5494, 0.7302, 0.9082], ["O", 0.3233, 0.5953, 0.7423], ["O", 0.9245, 0.6853, 0.8734], ["O", 0.8897, 0.2635, 0.8287], ["O", 0.3096, 0.9888, 0.689], ["O", 0.3651, 0.6687, 0.6339], ["O", 0.6555, 0.8035, 0.9642], ["O", 0.2082, 0.0952, 0.8737], ["O", 0.0009, 0.9716, 0.6339], ["O", 0.6335, 0.7992, 0.743], ["P", 0.2513, 0.7523, 0.9411], ["O", 0.3731, 0.164, 0.9637], ["O", 0.5576, 0.2901, 0.6894], ["O", 0.6445, 0.3106, 0.9657], ["O", 0.1372, 0.0863, 0.6961], ["O", 0.709, 0.555, 0.8416], ["O", 0.1745, 0.3234, 0.8061], ["O", 0.0868, 0.8695, 0.8207], ["O", 0.1959, 0.8319, 0.964], ["O", 0.5723, 0.6929, 0.8541], ["O", 0.798, 0.0159, 0.9274], ["O", 0.9749, 0.3353, 0.9197], ["O", 0.9177, 0.1307, 0.6834], ["O", 0.4953, 0.7178, 0.7957], ["P", 0.5035, 0.6736, 0.6486], ["Zr", 0.3073, 0.5398, 0.7869], ["O", 0.639, 0.8076, 0.6334], ["O", 0.0559, 0.147, 0.7667], ["O", 0.8072, 0.6402, 0.9645], ["O", 0.3344, 0.847, 0.7555], ["O", 0.533, 0.1593, 0.9207], ["Zr", 0.5692, 0.9211, 0.7668], ["P", 0.4979, 0.7322, 0.8769], ["P", 0.1787, 0.7871, 0.7479], ["O", 0.5067, 0.5001, 0.9631], ["O", 0.8632, 0.3231, 0.6734], ["O", 0.6547, 0.6136, 0.7749], ["O", 0.6995, 0.3375, 0.6351], ["O", 0.3359, 0.1534, 0.7316], ["P", 0.9153, 0.978, 0.9316], ["O", 0.5524, 0.0996, 0.7878], ["O", 0.9896, 0.822, 0.6791], ["O", 0.1639, 0.3252, 0.6374], ["Zr", 0.6037, 0.993, 0.911], ["O", 0.9908, 0.4735, 0.9664], ["O", 0.8255, 0.5347, 0.6756], ["O", 0.3126, 0.6767, 0.9634], ["O", 0.3419, 0.3729, 0.697], ["O", 0.5871, 0.3124, 0.7546], ["O", 0.6575, 0.5933, 0.7222]]}, "definitions": "The barrier for holes is the channel's valence edge less the insulator's, and that for electrons is the insulator's conduction edge less the channel's. By our own rule, the glass's valence edge passes over one filled level for every 20 anions, which in oxides usually puts it 0.2 to 0.7 eV under the highest, and with nitrogen can put it further. Its conduction edge passes over up to as many empty levels that are spread over fewer than ten atoms.", "run_times": ["r²SCAN and HSE06 on the channel's crystal (8 atoms): 8 s on 16 vCPUs (Intel Xeon).", "melt, quench and vibrations of the glass with PET-MAD, 6 runs (99 atoms): 1,820 to 2,513 s each on 4 vCPUs (AMD EPYC).", "r²SCAN relaxation of the glass in the DFT code, 6 runs (99 atoms): 142 to 941 s each on 16 vCPUs (AMD EPYC, Intel Xeon).", "levels of the glass in the DFT code, once with HSE06 and twice with dielectric-dependent PBE0, 6 runs (99 atoms): 174 to 318 s each on 16 vCPUs (AMD EPYC).", "melt and quench of the insulator on the channel with PET-MAD, 10 runs (279 atoms): 937 to 1,573 s each on 16 vCPUs (AMD EPYC, Intel Xeon).", "r²SCAN relaxation of the stack in the DFT code, 10 runs (375 atoms): 216 to 715 s each on 16 vCPUs (Intel Xeon)."]}